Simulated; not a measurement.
{"formula": "Rh3Pd2Pt3", "space_group": "C2/m", "property": "magnetic ordering temperature, exchange couplings and magnons", "method": {"name": "r²SCAN linear response, with a classical Monte Carlo", "program": "The DFT code and UppASD 6.0.2"}, "notes": ["The spins are turned slightly, with all the electrons free to relax, and the energy is mapped on E = −Σ J e·e over pairs of unit vectors, so a positive J favours parallel spins.", "The model leaves out anisotropy, which can hold a collinear order against a small gain.", "The Curie–Weiss temperature is much rougher than an ordering temperature, and can have the wrong sign where couplings compete.", "A coupling's neighbours are the number of such pairs that an atom of its first site has, on average.", "An element's sites are numbered as they come in the structure.", "The values leave out spin–orbit coupling.", "The remaining notes are on the crystal's structure and ground state.", "The magnetic orders were compared without spin–orbit coupling, which is strong on Rh, and can change which is lowest.", "r²SCAN can give a metal moments that are too large, or that the real one lacks, and can choose the wrong order."], "caution": "Some of these results are doubtful; see the notes after them.", "structure": {"cell": {"a": 5.502, "b": 10.997, "c": 4.761, "beta": 125.39}, "sites": [["Rh", "2a", 0, 0, 0], ["Rh", "4h", 0, 0.3784, 0.5], ["Pd", "4g", 0, 0.2491, 0], ["Pt", "2b", 0, 0.5, 0], ["Pt", "4h", 0, 0.1252, 0.5]], "relaxed_in": "r²SCAN", "starting_structure": "a calculated one from the Alexandria database"}, "values": {"curie_temperature_K": null, "mean_field_temperature_K": 451, "curie_weiss_temperature_K": 381, "model_keeps_the_order": false, "magnon_bandwidth_meV": null, "mean_spins_with_what_they_induce_μB": {"Rh1": 0.99, "Rh2": 0.75, "Pd": 0.33, "Pt1": 0.4, "Pt2": 0.33}, "chief_couplings": [{"pair": "Rh2–Rh2", "distance_Å": 2.67, "neighbours": 1, "J_meV": 11.0}, {"pair": "Rh1–Rh2", "distance_Å": 2.73, "neighbours": 4, "J_meV": 15.7}, {"pair": "Rh2–Pt1", "distance_Å": 2.73, "neighbours": 2, "J_meV": 10.9}, {"pair": "Rh1–Pd", "distance_Å": 2.74, "neighbours": 2, "J_meV": 15.8}, {"pair": "Pd–Pt2", "distance_Å": 2.75, "neighbours": 4, "J_meV": 4.8}, {"pair": "Pt1–Pt2", "distance_Å": 2.75, "neighbours": 4, "J_meV": 8.8}, {"pair": "Rh1–Pt2", "distance_Å": 2.75, "neighbours": 4, "J_meV": 13.1}, {"pair": "Rh2–Pt2", "distance_Å": 2.75, "neighbours": 2, "J_meV": 9.0}, {"pair": "Rh2–Pd", "distance_Å": 2.77, "neighbours": 4, "J_meV": 9.4}, {"pair": "Rh1–Pt1", "distance_Å": 2.75, "neighbours": 2, "J_meV": 13.6}]}, "ground_state": {"method": "r²SCAN", "program": "dft", "energy_above_hull_meV_per_atom": 41, "magnetic_order": "ferromagnetic"}, "notes_on_the_results": {"notes": ["In this calculation it is a metal.", "All of one atom's couplings add up to: Rh1 +185, Rh2 +93.7, Pd +99.6, Pt1 +131, Pt2 +88.9 meV. The model fades them out between 12 and 24 Å, and each sum is of the faded ones, though the chief couplings are given whole. Couplings that aren't listed change these sums markedly.", "Cooled in UppASD, the model ends in a spiral with a period of about 38 Å, 0.28 meV per spin below this order. That gain is 0.5% of the cooled state's energy. In that state the Rh2–Rh2 pairs at 5.46 Å that are parallel in this order have a mean cosine of +0.80, and the Rh2–Pd pairs at 8.23 Å that are parallel in this order have a mean cosine of +0.76.", "In a classical Monte Carlo (UppASD) the cooled state orders at 291 K, against 451 K in mean field. Since that state isn't the collinear order that was calculated, only the mean-field figure, which is nearly the same for both, is given as a value. Moments this small change their size as they turn, which the model leaves out, so the temperatures may be wrong by a factor of two or more.", "The response is on a k-mesh of 825 points, with a smearing of 0.1 eV.", "A metal's distant couplings converge slowly. In our test on 142 metals of up to 16 atoms, by the force theorem, a k-mesh 1.5 times as fine, with the couplings faded out by 36 Å, changed the mean-field temperature by a median 1%. It changed those stiffnesses and magnon speeds that we would give as values by a median 3%, and one in ten by over 14%, and it reversed the order's stability against small turns in 9 of the metals.", "The remaining notes are on the crystal's structure and ground state.", "Spin–orbit coupling takes the ground state's largest spin moment from 0.85 to 0.37 μB."]}, "run_times": {"this_property": ["r²SCAN single point (8 atoms, 128 k-points, spin-polarised, light settings): 21 s on 4 vCPUs (Intel Xeon).", "r²SCAN single point with exchange couplings (8 atoms, 825 k-points, spin-polarised): 46 min on 16 vCPUs (Intel Xeon).", "UppASD, classical Heisenberg Monte Carlo temperature scan with the model's ground state (8 spins and 15,970 couplings per cell, supercells of some thousands of spins): 32 min on 4 vCPUs (AMD EPYC).", "Together these used 14 vCPU-hours."]}}